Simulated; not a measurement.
{"subject": "A step of wet etching: the Ge–Si bond of GeH(GeH₃)₂–SiH₃, attacked in water by peracetic acid, as an oxidant, with 3 further water molecules", "context": "The cluster is a free molecule that stands for one site of SiGe, with no lattice to hold it. The etchant is met in mixtures of HF, H₂O₂ and acetic acid. Clusters and etchants are crossed systematically, so this needn't be a workable etch, and one step's rate isn't a film's etch rate.", "cluster_smiles": "[GeH3][GeH:1]([GeH3])[SiH3:2]", "etchant_smiles": "[OH:3][O:4]C(C)=O", "numbered_atoms": "1 is the centre, 2 leaves it, and 3 or an atom like it attacks, and parts from 4. Protons on N, O, S and halogens are free to move, so the names are of the starting forms.", "total_charge": 0, "method": {"search": "A learned potential (OrbMol-v2), with a correction for the solvent that we fitted to DFT, searched at random for the complexes, intermediates and saddles, with protons passing directly or by way of the other molecules. It kept only paths on which the named etchant breaks the named bond, though a water may bind the centre too, and which leave the cluster's other bonds whole. So an attack by another of the molecules, on another bond or on a capping group may be faster. Most of that search ran on a quicker network that we taught to copy the potential, which then refined the lowest. All structures are closed shells, so no path by way of radicals, or of the solid's own electrons and holes, was searched.", "structures_and_vibrations": "B3LYP-D4 in PySCF, in a C-PCM continuum of water with SMD's radii (but at least 2 Å for metals), then converged the lowest candidates, followed each saddle downhill to both its ends by relaxations in short steps, and gave the vibrations, by differences of its forces. Its basis is def2-SVP on H to F, and def2-TZVP on heavier atoms without the main groups' f functions, with diffuse functions on N, chalcogens and halogens. Every structure, vibration and energy here is from DFT or beyond. ", "energies": "Final energies are single points by PySCF, in the def2-TZVPD basis with density fitting, in SMD's continuum of water at 25 °C, with SMD18's radii for Br and I and at least 2 Å for each metal. Elements past Kr have def2's scalar-relativistic core potentials, and there is no other relativity, no spin–orbit coupling and no counterpoise correction. The second continuum is C-PCM, with 1.2 times the van der Waals radii (1.32 Å for H, and at least 2.4 Å for metals) and no surface tensions. The values in a vacuum are on the same structures. There most ions with two or more negative charges don't bind their last electrons, which only the basis holds in. CCSD(T) is a composite estimate of its basis limit in a vacuum, with ωB97M-V's solvation energy added: Hartree–Fock in quadruple zeta, MP2's correlation extrapolated from triple and quadruple zeta (both by PySCF), and Psi4's DLPNO-CCSD(T) less its local MP2 in triple zeta, with its normal cut-offs, but for a tight one on pairs and looser ones on triples. The bases are jun-cc-pV(n+d)Z for H, B to F and Al to Cl, cc-pwCVnZ for the d block, and aug-cc-pwCVnZ less its highest diffuse shell for the heavier p block, with core potentials from Cu on. The d block's outer cores and the heavier p block's d shells are correlated, and other cores are frozen. On 14 small reactions of ours, the local approximation was 0.014 eV (0.6% of their mean size) from canonical CCSD(T) on average, and at most 0.04 eV (3%), and bound every complex a little too weakly.", "charges_and_bond_orders": "Charges, Wiberg's bond orders (both in intrinsic atomic orbitals) and frontier levels are ωB97M-V's in SMD. Atoms are numbered by their lines in that point's own structure, and angles are in degrees.", "free_energies": "A free energy adds to each method's energy the zero-point and thermal terms of a rigid rotor and harmonic oscillator, with Grimme's free-rotor entropy for soft modes, at 1 mol/L. Each state is the lowest arrangement that was found for it, with no symmetry number or entropy of conformers, so values are for one bond. Changes of conformer and of hydrogen bonds, the moves of protons away from an intermediate's centre or within the reactants' and products' complexes, and a metal's uptake of water are all taken to be fast.", "barriers_and_rates": "The barrier is the largest rise in free energy along the path, from the separate reactants, their complex, or any intermediate that is reached before that rise's top. B3LYP-D4, with estimated thermal terms, judges which minima off the path are so reached. But where such a minimum seemed deep enough to raise the barrier, and its way in lay within about 30 kJ/mol of that top, ωB97M-V at 25 °C settles it for all methods. Every method's barrier is along the path that is lowest by ωB97M-V, which needn't be its own lowest. Rates are Eyring's, with no tunnelling or recrossing. The continuum is that of pure water at 25 °C at every temperature, which is a rough stand-in for a hot or concentrated bath, and its own entropy is counted in the energy. Bringing molecules together costs a gas's entropy here, so a barrier from the separate reactants probably grows too fast with temperature, by roughly 15 kJ/mol in 100 K, and these rates give no reliable activation energy."}, "known_errors": "These calculations missed their check against measurements, in every method. On 31 measured rates of molecules in water, ωB97M-V's barriers are 13 kJ/mol (17%) off on average, which is over a hundredfold in rate. It orders 49 of 53 clearly different pairs of molecules' rates rightly, but its differences are about as far off as the measured ones are large. Against 19 etch rates of Si, Ge and their compounds, each taken as one site's barrier, it's 27 kJ/mol (30%) off, and orders only 16 of 21 clear pairs rightly, so it doesn't predict selectivities. Its 22 activation energies are 30 kJ/mol (51%) too low on average. No molecule tested an oxidation, fluoride's attack on Si, or any bond of Si or Ge but Si–O, and nothing tested HfO₂, ZrO₂, a low-k film or any III–V compound but AlN. For bonds of Ge, ωB97M-V rightly makes SiGe slower than Si in TMAH, but with a barrier 40 kJ/mol (46%) too high. That of Ge in H₂O₂ is 57 (83%) too high, which wrongly makes it slower than Si there, though it really etches far faster. In our oxidations by peroxides, ωB97M-V is on average 14 kJ/mol (about 12% of the barrier) above CCSD(T) at 100 highest saddles whose O–O is over 1.7 Å, by up to 49, but on average level with it at 292 shorter ones. So a barrier with a long O–O is probably too high, and its choice between two mechanisms with unlike O–O lengths is unreliable. The products' complex is the lowest oxidised form that was found, which may lie further steps beyond the last saddle. In our own tests, three new searches in place of the one, with an earlier and less thorough way of following them up, moved 102 barriers by 4 kJ/mol (6%) on average, 13 of them by over 10, and by at most 26. Converging and vibrating the structures again in a triple-zeta basis on every atom moved 21 smaller cases' barriers by 1.2 kJ/mol (1.4%) on average, and by at most 4. The forces leave out the grid's response. Adding it, on a finer grid, moved 34 structures' free energies by 0.3 kJ/mol on average (0.4% of a typical barrier), and by at most 3.", "separate_reactants": {"about": "The zero of every level is the cluster alone at 1 mol/L, and the etchant together with its waters at 1 mol/L, each in the continuum.", "cluster": {"centre": "Ge2", "centre's_charge": -0.03, "centre's_neighbours": [{"atoms": "Ge2–Si1", "group": "SiH₃, which leaves", "length_ang": 2.389, "bond_order": 1.0, "charge": 0.44}, {"atoms": "Ge2–Ge3", "group": "GeH₃", "length_ang": 2.439, "bond_order": 0.99, "charge": 0.28, "angle_from_the_leaving_atom": 110}, {"atoms": "Ge2–Ge4", "group": "GeH₃", "length_ang": 2.439, "bond_order": 0.99, "charge": 0.28, "angle_from_the_leaving_atom": 111}, {"atoms": "Ge2–H8", "group": "H", "length_ang": 1.548, "bond_order": 0.96, "charge": -0.06, "angle_from_the_leaving_atom": 109}], "highest_filled_eV": -9.323, "lowest_empty_eV": 1.135}, "etchant_with_its_waters": {"molecules": "C₂H₄O₃ + 3 H₂O", "highest_filled_eV": -11.032}}, "mechanism": "oxidation in one step", "lowest_path_found": [{"point": "the reactants' complex", "molecules": "C₂H₄O₃ + Ge₃SiH₁₀ + 3 H₂O", "free_energy_at_25_C_kJ_per_mol": {"ωB97M-V": 19.5, "PBE0-D3(BJ)": 19.4, "r²SCAN-D4": 22.4, "LC-ωPBE-D3(BJ)": 16.8, "ωB97M-V in C-PCM": 37.5}, "energy_without_thermal_terms_by_ωB97M-V_kJ_per_mol": -35.5, "centre": "Ge2", "centre's_charge": -0.04, "centre's_neighbours": [{"atoms": "Ge2–Si4", "group": "SiH₃, which leaves", "length_ang": 2.388, "bond_order": 0.99, "charge": 0.45}, {"atoms": "Ge2–Ge1", "group": "GeH₃", "length_ang": 2.439, "bond_order": 0.99, "charge": 0.28, "angle_from_the_leaving_atom": 110}, {"atoms": "Ge2–Ge3", "group": "GeH₃", "length_ang": 2.439, "bond_order": 0.99, "charge": 0.28, "angle_from_the_leaving_atom": 111}, {"atoms": "Ge2–H16", "group": "H", "length_ang": 1.542, "bond_order": 0.96, "charge": -0.07, "angle_from_the_leaving_atom": 109}]}, {"point": "saddle 1", "what": "Between the two ends of its descents, Ge2–O5 forms, Si4–O5 forms, Ge2–Si4 breaks, O5–O6 breaks, H23 moves from O11 to O9, H27 moves from O10 to O11, H30 moves from O5 to O12 and H32 moves from O12 to O10.", "unstable_mode_per_cm": "465i", "that_mode_mostly_changes": ["O5–O6", "Ge2–O5", "Si4–O5"], "free_energy_at_25_C_kJ_per_mol": {"ωB97M-V": 110.3, "PBE0-D3(BJ)": 96.4, "r²SCAN-D4": 69.8, "LC-ωPBE-D3(BJ)": 126.0, "ωB97M-V in C-PCM": 122.5}, "energy_without_thermal_terms_by_ωB97M-V_kJ_per_mol": 55.6, "centre": "Ge2", "centre's_charge": -0.06, "centre's_neighbours": [{"atoms": "Ge2–Si4", "group": "SiH₃(O), which leaves", "length_ang": 2.492, "bond_order": 0.74, "charge": 0.67}, {"atoms": "Ge2–Ge1", "group": "GeH₃", "length_ang": 2.447, "bond_order": 0.98, "charge": 0.26, "angle_from_the_leaving_atom": 105}, {"atoms": "Ge2–Ge3", "group": "GeH₃", "length_ang": 2.445, "bond_order": 0.99, "charge": 0.26, "angle_from_the_leaving_atom": 106}, {"atoms": "Ge2–O5", "group": "O(O)(Si)", "length_ang": 2.68, "bond_order": 0.14, "charge": -0.54, "hydrogen_bonds_accepted": 1, "angle_from_the_leaving_atom": 41}, {"atoms": "Ge2–H16", "group": "H", "length_ang": 1.55, "bond_order": 0.94, "charge": -0.08, "angle_from_the_leaving_atom": 125}], "other_changing_bonds": [{"atoms": "Si4–O5", "length_ang": 1.829, "bond_order": 0.42}, {"atoms": "O5–O6", "length_ang": 1.597, "bond_order": 0.79}, {"atoms": "O10–H27", "length_ang": 1.062, "bond_order": 0.59}, {"atoms": "O10–H32", "length_ang": 1.059, "bond_order": 0.59}, {"atoms": "O11–H27", "length_ang": 1.438, "bond_order": 0.24}, {"atoms": "O12–H32", "length_ang": 1.446, "bond_order": 0.24}]}, {"point": "the products' complex", "molecules": "Ge₃SiH₁₀O + C₂H₄O₂ + 3 H₂O", "free_energy_at_25_C_kJ_per_mol": {"ωB97M-V": -398.0, "PBE0-D3(BJ)": -378.0, "r²SCAN-D4": -382.3, "LC-ωPBE-D3(BJ)": -393.8, "ωB97M-V in C-PCM": -385.3}, "energy_without_thermal_terms_by_ωB97M-V_kJ_per_mol": -460.2, "centre": "Ge2", "centre's_charge": 0.55, "centre's_neighbours": [{"atoms": "Ge2–Si4", "group": "SiH₃(O), which leaves", "length_ang": 3.192, "bond_order": 0, "charge": 1.01}, {"atoms": "Ge2–Ge1", "group": "GeH₃", "length_ang": 2.444, "bond_order": 0.96, "charge": 0.27}, {"atoms": "Ge2–Ge3", "group": "GeH₃", "length_ang": 2.439, "bond_order": 0.97, "charge": 0.28}, {"atoms": "Ge2–O5", "group": "O(Si)", "length_ang": 1.854, "bond_order": 0.67, "charge": -0.95, "hydrogen_bonds_accepted": 1}, {"atoms": "Ge2–H16", "group": "H", "length_ang": 1.548, "bond_order": 0.94, "charge": -0.08}]}], "barrier": {"at_25_C_kJ_per_mol": {"ωB97M-V": 110.3, "PBE0-D3(BJ)": 96.4, "r²SCAN-D4": 69.8, "LC-ωPBE-D3(BJ)": 126.0, "ωB97M-V in C-PCM": 122.5}, "range_over_the_methods_kJ_per_mol": 56.2, "that_range_as_percent_of_ωB97M-V's_barrier": 51, "by_ωB97M-V_it_runs": "from the separate reactants to saddle 1", "its_parts_by_ωB97M-V_kJ_per_mol": {"energy_in_a_vacuum": 97.0, "the_continuum": -41.3, "zero_point_energy": -0.3, "thermal_enthalpy": -1.1, "minus_T_times_entropy": 56.1}, "the_same_rise_by_the_structures'_B3LYP-D4_kJ_per_mol": 104.0}, "rates": [{"celsius": 25, "barrier_by_ωB97M-V_kJ_per_mol": 110.3, "log10_of_the_rate_per_second_with_1_mol_per_L_of_etchant": {"ωB97M-V": -6.5, "PBE0-D3(BJ)": -4.1, "r²SCAN-D4": 0.6, "LC-ωPBE-D3(BJ)": -9.3, "ωB97M-V in C-PCM": -8.7}, "log10_of_the_dilute_rate_constant_from_the_separate_reactants_by_ωB97M-V_L_per_mol_s": -6.5}, {"celsius": 80, "barrier_by_ωB97M-V_kJ_per_mol": 121.2, "log10_of_the_rate_per_second_with_1_mol_per_L_of_etchant": {"ωB97M-V": -5.1, "PBE0-D3(BJ)": -3.0, "r²SCAN-D4": 0.9, "LC-ωPBE-D3(BJ)": -7.4, "ωB97M-V in C-PCM": -6.9}}], "net_reaction": {"about": "That bond's reaction with the neutral reagent, between separate molecules in the continuum with no explicit water, each at 1 mol/L but for water, which is pure. The path's own products may differ from these, as by taking up water. Against eight measured equilibria, ωB97M-V's net reactions are 28 kJ/mol (109%) too favourable for the four in which HF replaces a borate's OH, and 6 (47%) off on average for the rest.", "smiles": "CC(=O)OO + [SiH3][GeH]([GeH3])[GeH3] >> CC(=O)O + [SiH3][O][GeH]([GeH3])[GeH3]", "free_energy_at_25_C_kJ_per_mol": {"ωB97M-V": -418.2, "PBE0-D3(BJ)": -394.4, "r²SCAN-D4": -398.6, "LC-ωPBE-D3(BJ)": -412.1, "CCSD(T)": -420.8, "ωB97M-V in C-PCM": -412.5}, "energy_without_thermal_terms_by_ωB97M-V_kJ_per_mol": -423.3}, "other_saddles_or_held_points": {"about": "These are the structures' own B3LYP-D4 energies, with no thermal terms, above the reactants' complex. None is on the paths above.", "list": [{"between": ["the reactants' complex", "an intermediate with the bond whole"], "is_a_saddle": true, "energy_kJ_per_mol": 79.2, "changing_bonds_ang": ["Si–O 2.28"]}]}, "starts_in_the_search": 7268, "series": ["GeH–SiH₃, with SiH₃ or GeH₃ on the centre, in which what changes is the number of GeH₃ groups on the centre", "GeH(GeH₃)₂–SiH₃ with each etchant"], "structures_ang": {"the separate cluster": ["Si -0.802 1.005 1.896", "Ge -0.627 -0.116 -0.207", "Ge 0.534 1.290 -1.828", "Ge 0.560 -2.231 0.048", "H -1.515 0.162 2.893", "H -1.540 2.289 1.757", "H 0.556 1.301 2.423", "H -2.052 -0.408 -0.736", "H 0.637 0.581 -3.195", "H 1.963 1.597 -1.334", "H -0.204 2.631 -2.033", "H -0.168 -3.163 1.040", "H 0.675 -2.961 -1.307", "H 1.985 -1.978 0.582"], "the reactants' complex": ["Ge -2.454 -0.954 -1.067", "Ge -0.022 -0.939 -1.254", "Ge 0.602 0.322 -3.247", "Si 0.820 -3.171 -1.370", "O -1.021 1.943 2.207", "O -1.399 0.565 2.176", "C -0.421 -0.264 2.595", "C -0.893 -1.685 2.595", "O 0.688 0.112 2.922", "O 2.254 2.286 2.098", "O 1.850 2.694 -0.572", "O -0.844 2.659 -0.290", "H -2.996 0.475 -0.853", "H -2.946 -1.841 0.094", "H -3.062 -1.500 -2.378", "H 0.596 -0.238 -0.027", "H 0.355 -0.517 -4.518", "H 2.096 0.713 -3.209", "H -0.229 1.618 -3.358", "H 0.239 -3.872 -2.545", "H 2.302 -3.179 -1.509", "H 0.464 -3.937 -0.146", "H 2.069 2.503 0.376", "H -0.357 -2.218 1.794", "H -0.620 -2.144 3.556", "H -1.972 -1.762 2.423", "H 3.139 1.981 2.348", "H 1.647 1.575 2.399", "H -0.971 2.176 1.217", "H 2.214 1.948 -1.073", "H -1.256 2.018 -0.889", "H 0.128 2.633 -0.497"], "saddle 1": ["Ge -3.217 -0.214 -2.655", "Ge -0.983 -0.114 -1.663", "Ge 0.621 -0.738 -3.400", "Si -0.920 -1.948 0.024", "O -0.256 -0.480 0.890", "O 0.146 -0.767 2.409", "C 1.446 -0.747 2.613", "C 1.802 -1.096 4.037", "O 2.292 -0.484 1.763", "O 0.833 3.156 0.466", "O 2.345 1.302 -0.253", "O -1.120 1.981 1.499", "H -4.294 0.324 -1.682", "H -3.608 -1.664 -3.017", "H -3.311 0.625 -3.951", "H -0.720 1.385 -1.370", "H 0.322 -0.060 -4.758", "H 0.625 -2.265 -3.636", "H 2.060 -0.334 -2.996", "H -2.064 -2.165 0.960", "H -1.431 -2.846 -1.117", "H 0.270 -2.785 0.372", "H 2.247 0.584 0.424", "H 2.424 -0.287 4.447", "H 0.915 -1.247 4.664", "H 2.406 -2.017 4.020", "H 1.468 2.377 0.127", "H 0.546 3.666 -0.312", "H 2.063 0.909 -1.095", "H -0.926 1.037 1.242", "H -1.954 2.206 1.057", "H -0.027 2.704 0.890"], "the products' complex": ["Ge 1.188 -0.155 2.938", "Ge -0.313 1.578 2.093", "Ge 0.735 3.415 0.880", "Si -2.728 -0.234 1.057", "O -1.452 0.788 0.862", "O 0.740 -1.668 -0.382", "C 1.769 -1.101 -0.754", "C 3.142 -1.668 -0.537", "O 1.760 0.048 -1.395", "O -1.436 -2.500 -1.886", "O -0.522 1.183 -1.679", "O -2.201 -0.286 -3.278", "H 1.615 0.213 4.373", "H 0.470 -1.518 2.961", "H 2.445 -0.255 2.057", "H -1.278 2.077 3.197", "H -0.322 4.189 0.070", "H 1.820 2.880 -0.070", "H 1.389 4.367 1.901", "H -3.635 0.263 2.124", "H -2.273 -1.599 1.427", "H -3.458 -0.295 -0.231", "H -0.927 1.078 -0.786", "H 3.106 -2.502 0.174", "H 3.829 -0.887 -0.183", "H 3.523 -2.033 -1.506", "H -0.703 -2.160 -1.326", "H -2.100 -2.828 -1.261", "H 0.814 0.437 -1.519", "H -1.124 0.701 -2.298", "H -1.894 -0.389 -4.191", "H -1.978 -1.142 -2.831"]}, "run_times": ["search by a learned potential (OrbMol-v2) plus a model of solvation (32 atoms): 890 s on 32 vCPUs (AMD EPYC).", "convergence of saddles, with the descents to their ends, by B3LYP-D4 in C-PCM water, in PySCF, 3 runs (32 atoms): 1,991 to 2,859 s each on 16 vCPUs (AMD EPYC).", "relaxation of the lowest candidates by B3LYP-D4 in C-PCM water, in PySCF, 2 runs (32 atoms): 891 to 1,122 s each on 16 vCPUs (AMD EPYC).", "vibrations by B3LYP-D4 in C-PCM water, in PySCF, 3 runs (32 atoms): 1,153 to 1,440 s each on 32 vCPUs (AMD EPYC, Intel Xeon).", "def2-TZVPD single points in PySCF, in four functionals in SMD water, and in ωB97M-V also in C-PCM and a vacuum, 5 runs (32 atoms): 771 to 1,636 s each on 8 vCPUs (AMD EPYC).", "search by a learned potential (OrbMol-v2) plus a model of solvation, 3 runs (14 to 18 atoms): 20 to 634 s each on 16 vCPUs (AMD EPYC).", "relaxation of the lowest candidates by B3LYP-D4 in C-PCM water, in PySCF, 4 runs (8 to 18 atoms): 30 to 246 s each on 4 vCPUs (AMD EPYC).", "vibrations by B3LYP-D4 in C-PCM water, in PySCF, 3 runs (14 to 18 atoms): 206 to 231 s each on 16 vCPUs (AMD EPYC).", "search by a learned potential (OrbMol-v2) plus a model of solvation, 2 runs (8 to 9 atoms): 22 to 279 s each on 4 vCPUs (AMD EPYC).", "vibrations by B3LYP-D4 in C-PCM water, in PySCF, 2 runs (8 to 9 atoms): 50 to 58 s each on 4 vCPUs (AMD EPYC).", "relaxation of the lowest candidates by B3LYP-D4 in C-PCM water, in PySCF (15 atoms): 223 s on 8 vCPUs (AMD EPYC).", "def2-TZVPD single points in PySCF, in four functionals in SMD water, and in ωB97M-V also in C-PCM and a vacuum, 5 runs (8 to 18 atoms): 44 to 325 s each on 4 vCPUs (AMD EPYC)."]}